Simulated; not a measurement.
{"material": "LaPd₃ on Ge(111)", "family": "metallic compounds on silicon and germanium", "design": {"semiconductor": "Ge", "face": "(111)", "contact": "LaPd3"}, "name": "LaPd₃ on Ge(111)", "semiconductor": "Ge", "semiconductor_face": "(111)", "contact": "LaPd3", "contact_structure": "relaxed from COD 1523422", "contact_space_group": "Pm-3m", "spin": "none, so any magnetic order is left out", "terminating_element": null, "segregated_element": null, "method": "Periodic cells of alternating semiconductor and contact, each with two interfaces and its own orientation of the contact, which takes the strain. The learned potential PET-MAD chose each cell's endings and arrangement. Our DFT code then relaxed all but the semiconductor's middle in r²SCAN (PAW, 480 eV). A barrier joins r²SCAN's Fermi level to the bulk's HSE06 band edges through the electrostatic potential in that middle, with spin–orbit coupling in the valence edge. It and the interface energy are means of the cell's two interfaces. The interface energy is against the bulk semiconductor and the strained contact, whose strain energy is the learned potential's, at the chemical potentials given, which are in the middle of any range that is left free, and against the pure element for any added atoms. That with no reservoir has each cell at the potentials that favour it least, of those that the two crystals allow. A relaxation has settled once its forces are under 0.12 eV/Å and the next step promises under 0.03 eV, or once they are under 0.35 eV/Å and two steps have gained under 0.03 eV.", "check_against_measurements": {"summary": "This method failed its comparison with measurements on such contacts. Against published barriers of 12 compound contacts on Si and Ge, half of them sputtered nitrides and most with one reading, it was 0.30 eV off (root mean square). The difference between two contacts was 0.36 eV off, which is worse than the 0.26 eV of predicting none, and had the right sign in only 7 of 18 pairs that differ by 0.2 eV or more. Three of the nitrides, including the worst miss, had an amorphous layer at the interface, which the calculation lacks, but it fails without them too. SiGe and interface energies are unchecked. So these values are this method's, and aren't known to be a real contact's.", "properties": {}}, "known_limit": "In the comparison with measurements, six of the seven contacts on Ge whose electron barriers were calculated under 0.35 eV measure 0.49 to 0.60 eV. So a low calculated electron barrier on Ge, or a high one for holes, is probably not a real contact's.", "notes": ["every interface is clean and at 0 K; the search lets the outer 3 to 4 Å of each crystal mix, which for a reactive metal can take up most or all of the contact, as that may be only 11 Å thick", "the search is short and can miss the lowest arrangement, and the barriers have no image lowering or band bending", "the k-mesh is shifted to leave out the zone's centre, so states at a band's very edge aren't sampled; a negative barrier means that the Fermi level lies in the band, and its size is rough", "VASP supplied the band edges' small steps from the k-mesh to the true extrema, and the spin–orbit shift"], "caution": "Some of these results are doubtful; see the notes after them.", "electron_barrier_eV": 0.6, "hole_barrier_eV": 0.05, "hse06_band_gap_eV": 0.65, "interface_energy_J_per_m2": -0.27, "interface_energy_with_no_reservoir_J_per_m2": 0.1, "values_are": "means over the cells", "cells_without_a_result": 0, "barrier_standard_error_eV": 0.1, "barrier_standard_error_is": "from the 0.14 eV by which such a contact's cells usually scatter", "chemical_potentials_against_the_elements_eV": {"Ge": 0.0, "La": -1.66, "Pd": -0.55}, "cells": [{"contact_face": "(111)", "contact_strains_percent": [3.2, 3.2], "area_angstrom2": 97.6, "formula": "Ge110La21Pd55", "electron_barrier_eV": 0.62, "hole_barrier_eV": 0.03, "interface_energy_J_per_m2": -0.33, "rough_electron_barriers_at_the_semiconductors_upper_and_lower_faces_from_the_field_in_its_middle_eV": [0.73, 0.51], "k_mesh": [4, 4, 1], "largest_force_eV_per_angstrom": 0.073, "relaxation_settled": true, "thickest_mixed_layer_angstrom": 4.8, "contact_atoms": 76, "contact_atoms_over_3.6_angstrom_from_the_semiconductors": 22, "structure_from_the_learned_potential": {"lattice_angstrom": [[-2.007, 10.427, 0.0], [-8.027, -6.951, 0.0], [1.712, 6.974, 40.212]], "species": ["Pd", "Pd", "Pd", "La", "Pd", "Pd", "Pd", "Pd", "La", "La", "Ge", "Pd", "Ge", "Ge", "Pd", "Ge", "Pd", "La", "Ge", "La", "Pd", "Ge", "Ge", "Ge", "Pd", "Pd", "Pd", "Pd", "Pd", "Ge", "Ge", "La", "La", "Ge", "Ge", "Ge", "Pd", "Pd", "Pd", "Ge", "Ge", "Ge", "Ge", "Ge", "Ge", "Ge", "Ge", "Ge", "Ge", "Ge", "Ge", "Ge", "Ge", "Ge", "Ge", "Ge", "Ge", "Ge", "Ge", "Ge", "Ge", "Ge", "Ge", "Ge", "Ge", "Ge", "Ge", "Ge", "Ge", "Ge", "Ge", "Ge", "Ge", "Ge", "Ge", "Ge", "Ge", "Ge", "Ge", "Ge", "Ge", "Ge", "Ge", "Ge", "Ge", "Ge", "Ge", "Ge", "Ge", "Ge", "Ge", "Ge", "Ge", "Ge", "Ge", "Ge", "Ge", "Ge", "Ge", "Ge", "Ge", "Ge", "Ge", "Ge", "Ge", "Ge", "Ge", "Ge", "Ge", "Ge", "Ge", "Ge", "Ge", "Ge", "Ge", "Ge", "Ge", "Ge", "Ge", "Ge", "Ge", "Ge", "Ge", "Pd", "Ge", "Ge", "Ge", "Ge", "La", "La", "Pd", "Pd", "Pd", "Ge", "Ge", "Pd", "Pd", "Pd", "Ge", "Ge", "Ge", "Ge", "La", "Pd", "La", "Pd", "La", "Ge", "Ge", "Ge", "La", "La", "Pd", "La", "Pd", "Pd", "Pd", "Pd", "Pd", "Pd", "Pd", "Pd", "Pd", "Pd", "Pd", "Pd", "Pd", "Pd", "La", "La", "La", "Pd", "Pd", "Pd", "Pd", "Pd", "Pd", "Pd", "Pd", "Pd", "La", "La", "La", "Pd", "Pd", "Pd"], "cartesian_positions_angstrom": [[-6.159, 2.652, -16.787], [-3.013, 8.089, -16.762], [-3.675, -2.773, -16.652], [-3.787, 4.976, -16.498], [-6.603, -3.609, -16.409], [-8.564, -1.702, -16.263], [-2.491, -0.091, -16.453], [-1.377, 2.644, -16.345], [-9.115, 3.729, -16.31], [-5.683, -0.357, -16.301], [-6.603, 5.925, -15.155], [-3.842, 1.944, -15.094], [-1.551, 7.169, -15.076], [-5.793, 3.377, -14.448], [-7.529, 1.532, -14.231], [-7.629, -3.923, -14.206], [-1.191, 1.03, -14.068], [-2.519, -2.033, -14.119], [-7.657, -1.125, -13.729], [-2.36, 4.162, -13.453], [-5.281, -0.471, -13.324], [-9.502, 2.906, -13.325], [-3.305, 1.005, -12.844], [-5.448, -4.013, -12.757], [-5.061, 5.507, -12.813], [-1.492, 7.346, -12.459], [-7.3, 3.752, -12.458], [-1.405, -0.949, -11.643], [-5.994, -2.248, -11.122], [-3.75, 6.985, -11.238], [-3.834, -0.926, -11.1], [-8.044, -4.831, -11.083], [-6.418, 0.992, -11.05], [-8.37, -1.409, -11.021], [-5.081, 3.736, -11.014], [-8.971, 2.513, -10.837], [-2.67, 4.704, -10.752], [-3.267, 1.946, -10.61], [-6.884, 5.602, -10.441], [-5.986, -3.293, -8.77], [-4.033, 0.053, -8.718], [-4.042, 6.95, -8.716], [-9.996, 3.411, -8.661], [-2.037, 3.478, -8.646], [-8.142, -0.088, -8.675], [-6.01, 3.541, -8.644], [-8.036, 4.737, -7.858], [-2.006, 1.143, -7.858], [-6.098, 1.146, -7.816], [-3.994, -2.262, -7.788], [-4.009, 4.657, -7.753], [-2.057, 8.068, -7.775], [-8.036, -2.354, -7.759], [-8.027, -2.317, -5.325], [-2.007, 8.11, -5.325], [-6.02, 1.158, -5.325], [-8.027, 4.634, -5.325], [-2.007, 1.158, -5.325], [-4.013, 4.634, -5.325], [-4.013, -2.317, -5.325], [-6.02, -1.158, -4.506], [-8.027, 2.317, -4.506], [-4.013, 2.317, -4.506], [-6.02, 5.793, -4.506], [-8.027, -4.634, -4.506], [-2.007, 5.793, -4.506], [-2.007, -1.158, -4.506], [-6.02, -1.158, -2.048], [-8.027, 2.317, -2.048], [-4.013, 2.317, -2.048], [-6.02, 5.793, -2.048], [-8.027, -4.634, -2.048], [-2.007, 5.793, -2.048], [-2.007, -1.158, -2.048], [-4.013, 0.0, -1.229], [-6.02, 3.476, -1.229], [-2.007, 3.476, -1.229], [-4.013, 6.951, -1.229], [-6.02, -3.476, -1.229], [-8.027, 0.0, -1.229], [-2.007, 10.427, -1.229], [-4.013, 0.0, 1.229], [-6.02, 3.476, 1.229], [-2.007, 3.476, 1.229], [-4.013, 6.951, 1.229], [-6.02, -3.476, 1.229], [-8.027, 0.0, 1.229], [0.0, 0.0, 1.229], [-2.007, 1.158, 2.048], [-4.013, 4.634, 2.048], [-8.027, -2.317, 2.048], [-2.007, 8.11, 2.048], [-4.013, -2.317, 2.048], [-6.02, 1.158, 2.048], [-8.027, 4.634, 2.048], [-2.007, 1.158, 4.506], [-4.013, 4.634, 4.506], [-8.027, -2.317, 4.506], [-2.007, 8.11, 4.506], [-4.013, -2.317, 4.506], [-6.02, 1.158, 4.506], [-8.027, 4.634, 4.506], [-8.027, -4.634, 5.325], [-2.007, 5.793, 5.325], [-6.02, -1.158, 5.325], [-8.027, 2.317, 5.325], [-2.007, -1.158, 5.325], [-4.013, 2.317, 5.325], [-6.02, 5.793, 5.325], [-2.068, 5.808, 7.698], [-6.075, 5.838, 7.76], [-8.024, 2.348, 7.778], [-7.964, -4.659, 7.783], [-3.946, 2.296, 7.781], [-2.053, -1.15, 7.876], [-6.035, -1.166, 7.899], [-5.941, 3.514, 8.528], [-1.906, 3.525, 8.535], [-8.189, 0.049, 8.614], [-4.052, 6.852, 8.666], [-8.005, -6.95, 8.724], [-6.039, -3.552, 8.845], [-4.067, 0.093, 8.935], [-3.522, 5.804, 10.891], [-4.972, 3.584, 10.828], [-9.342, 0.608, 10.875], [-1.613, 3.992, 10.964], [-7.139, 1.994, 11.173], [-6.583, -1.175, 11.155], [-2.207, -1.494, 11.152], [-9.517, 3.282, 11.153], [-6.227, -4.266, 11.251], [-4.204, 1.107, 11.374], [-1.469, 1.549, 11.516], [-5.837, 5.982, 11.711], [-6.931, 3.938, 12.745], [-1.546, 5.924, 12.801], [-8.26, -3.456, 13.092], [-7.336, -5.726, 13.24], [-6.011, 1.464, 13.402], [-4.229, -0.46, 13.374], [-3.972, 6.698, 13.432], [-3.583, 3.451, 13.733], [-1.966, 0.798, 13.84], [-9.213, 1.665, 14.119], [-6.921, -0.818, 14.101], [-5.093, -3.351, 14.278], [-8.832, -1.984, 15.061], [-2.547, -0.916, 15.547], [-6.542, 3.886, 15.204], [-7.994, -5.35, 16.427], [-5.709, 0.492, 16.522], [-2.914, 1.397, 16.578], [-3.855, 6.301, 16.605], [-6.944, -2.493, 16.734], [-8.708, -0.076, 16.737], [-4.745, 3.44, 16.827], [-2.024, 3.953, 16.866], [-2.462, 9.003, 16.792], [-7.872, 2.669, 16.857], [-4.211, -2.167, 16.866], [-7.034, 5.668, 16.885], [-6.601, -4.2, 19.103], [-4.539, 1.59, 19.023], [-2.486, 7.383, 19.057], [-9.526, 3.416, 19.068], [-5.59, -1.264, 19.096], [-3.561, 4.611, 19.155], [-2.532, -0.718, 18.878], [-8.53, -1.831, 19.198], [-6.543, 3.91, 19.219], [-1.494, 2.151, 18.981], [-7.467, 1.028, 19.109], [-5.562, 6.748, 19.124], [-1.212, 0.429, 21.271], [-7.059, -0.507, 21.441], [-5.156, 5.12, 21.574], [-4.225, 7.938, 21.274], [-8.253, -3.819, 21.337], [-6.132, 2.141, 21.503], [-5.203, -3.051, 21.564], [-3.204, 2.716, 21.378], [-9.261, 1.658, 21.538], [-4.178, -0.162, 21.318], [-2.309, 5.815, 21.434], [-8.214, 4.488, 21.545]]}, "structure_relaxed_in_r2scan": {"lattice_angstrom": [[-2.007, 10.427, 0.0], [-8.027, -6.951, 0.0], [1.72, 6.699, 40.239]], "species": ["Pd", "Pd", "Pd", "La", "Pd", "Pd", "Pd", "Pd", "La", "La", "Ge", "Pd", "Ge", "Ge", "Pd", "Ge", "Pd", "La", "Ge", "La", "Pd", "Ge", "Ge", "Ge", "Pd", "Pd", "Pd", "Pd", "Pd", "Ge", "Ge", "La", "La", "Ge", "Ge", "Ge", "Pd", "Pd", "Pd", "Ge", "Ge", "Ge", "Ge", "Ge", "Ge", "Ge", "Ge", "Ge", "Ge", "Ge", "Ge", "Ge", "Ge", "Ge", "Ge", "Ge", "Ge", "Ge", "Ge", "Ge", "Ge", "Ge", "Ge", "Ge", "Ge", "Ge", "Ge", "Ge", "Ge", "Ge", "Ge", "Ge", "Ge", "Ge", "Ge", "Ge", "Ge", "Ge", "Ge", "Ge", "Ge", "Ge", "Ge", "Ge", "Ge", "Ge", "Ge", "Ge", "Ge", "Ge", "Ge", "Ge", "Ge", "Ge", "Ge", "Ge", "Ge", "Ge", "Ge", "Ge", "Ge", "Ge", "Ge", "Ge", "Ge", "Ge", "Ge", "Ge", "Ge", "Ge", "Ge", "Ge", "Ge", "Ge", "Ge", "Ge", "Ge", "Ge", "Ge", "Ge", "Ge", "Ge", "Ge", "Pd", "Ge", "Ge", "Ge", "Ge", "La", "La", "Pd", "Pd", "Pd", "Ge", "Ge", "Pd", "Pd", "Pd", "Ge", "Ge", "Ge", "Ge", "La", "Pd", "La", "Pd", "La", "Ge", "Ge", "Ge", "La", "La", "Pd", "La", "Pd", "Pd", "Pd", "Pd", "Pd", "Pd", "Pd", "Pd", "Pd", "Pd", "Pd", "Pd", "Pd", "Pd", "La", "La", "La", "Pd", "Pd", "Pd", "Pd", "Pd", "Pd", "Pd", "Pd", "Pd", "La", "La", "La", "Pd", "Pd", "Pd"], "cartesian_positions_angstrom": [[-6.296, 3.277, -16.788], [-3.032, 8.33, -16.787], [-3.678, -2.594, -16.689], [-3.703, 5.196, -16.566], [-6.532, -3.348, -16.232], [-8.495, -1.461, -16.335], [-2.537, 0.132, -16.422], [-1.252, 2.863, -16.319], [-9.292, 3.988, -16.228], [-5.662, -0.005, -16.196], [-6.544, 5.837, -15.454], [-3.779, 2.358, -15.446], [-1.64, 7.291, -15.109], [-5.822, 3.355, -14.379], [-7.765, 1.744, -14.258], [-7.801, -3.778, -14.093], [-1.416, 1.199, -13.836], [-2.49, -1.998, -14.088], [-7.809, -1.018, -13.794], [-2.598, 4.271, -13.359], [-5.367, -0.953, -13.241], [-9.632, 3.097, -13.21], [-3.836, 0.996, -13.408], [-5.525, -3.516, -12.86], [-5.397, 5.613, -13.188], [-1.574, 7.382, -12.443], [-7.388, 3.799, -12.364], [-1.419, -0.951, -11.506], [-6.055, -2.127, -10.834], [-3.912, 6.86, -11.27], [-3.811, -0.836, -11.135], [-7.975, -4.738, -10.979], [-6.384, 1.094, -11.115], [-8.402, -1.261, -10.916], [-5.052, 3.922, -11.114], [-8.988, 2.461, -10.807], [-2.591, 4.694, -10.62], [-3.298, 1.935, -11.226], [-6.68, 5.9, -10.679], [-5.923, -3.449, -8.69], [-4.035, -0.017, -8.732], [-4.018, 6.882, -8.723], [-10.021, 3.364, -8.661], [-1.989, 3.416, -8.602], [-8.097, -0.104, -8.625], [-5.98, 3.49, -8.712], [-8.015, 4.622, -7.834], [-2.018, 1.094, -7.834], [-6.052, 1.116, -7.819], [-3.966, -2.326, -7.779], [-3.993, 4.59, -7.761], [-2.036, 8.023, -7.772], [-7.975, -2.405, -7.748], [-8.027, -2.317, -5.325], [-2.007, 8.11, -5.325], [-6.02, 1.158, -5.325], [-8.027, 4.634, -5.325], [-2.007, 1.158, -5.325], [-4.013, 4.634, -5.325], [-4.013, -2.317, -5.325], [-6.02, -1.158, -4.506], [-8.027, 2.317, -4.506], [-4.013, 2.317, -4.506], [-6.02, 5.793, -4.506], [-8.027, -4.634, -4.506], [-2.007, 5.793, -4.506], [-2.007, -1.158, -4.506], [-6.02, -1.158, -2.048], [-8.027, 2.317, -2.048], [-4.013, 2.317, -2.048], [-6.02, 5.793, -2.048], [-8.027, -4.634, -2.048], [-2.007, 5.793, -2.048], [-2.007, -1.158, -2.048], [-4.013, 0.0, -1.229], [-6.02, 3.476, -1.229], [-2.007, 3.476, -1.229], [-4.013, 6.951, -1.229], [-6.02, -3.476, -1.229], [-8.027, 0.0, -1.229], [-2.007, 10.427, -1.229], [-4.013, 0.0, 1.229], [-6.02, 3.476, 1.229], [-2.007, 3.476, 1.229], [-4.013, 6.951, 1.229], [-6.02, -3.476, 1.229], [-8.027, 0.0, 1.229], [0.0, 0.0, 1.229], [-2.007, 1.158, 2.048], [-4.013, 4.634, 2.048], [-8.027, -2.317, 2.048], [-2.007, 8.11, 2.048], [-4.013, -2.317, 2.048], [-6.02, 1.158, 2.048], [-8.027, 4.634, 2.048], [-2.007, 1.158, 4.506], [-4.013, 4.634, 4.506], [-8.027, -2.317, 4.506], [-2.007, 8.11, 4.506], [-4.013, -2.317, 4.506], [-6.02, 1.158, 4.506], [-8.027, 4.634, 4.506], [-8.027, -4.634, 5.325], [-2.007, 5.793, 5.325], [-6.02, -1.158, 5.325], [-8.027, 2.317, 5.325], [-2.007, -1.158, 5.325], [-4.013, 2.317, 5.325], [-6.02, 5.793, 5.325], [-2.054, 5.812, 7.693], [-6.09, 5.861, 7.764], [-8.03, 2.358, 7.798], [-8.006, -4.657, 7.801], [-3.997, 2.283, 7.742], [-2.067, -1.121, 7.838], [-6.025, -1.17, 7.906], [-5.943, 3.53, 8.511], [-1.992, 3.508, 8.494], [-8.153, 0.043, 8.611], [-4.042, 6.903, 8.576], [-8.022, -6.964, 8.74], [-6.064, -3.569, 8.866], [-4.05, 0.108, 8.934], [-3.537, 6.141, 10.857], [-5.08, 3.584, 10.842], [-9.323, 0.462, 10.893], [-2.267, 3.802, 10.934], [-7.146, 1.83, 11.284], [-6.556, -1.256, 11.179], [-2.141, -1.323, 11.104], [-9.399, 3.14, 11.196], [-6.287, -4.348, 11.275], [-3.474, 1.456, 11.258], [-0.82, 1.777, 11.534], [-5.822, 5.92, 11.738], [-6.818, 3.836, 12.795], [-1.611, 5.602, 12.701], [-8.047, -3.522, 13.394], [-7.182, -5.853, 13.41], [-6.19, 1.368, 13.597], [-4.23, -0.086, 13.205], [-3.923, 6.747, 13.414], [-3.642, 3.38, 13.867], [-1.916, 0.814, 13.745], [-9.308, 1.514, 14.106], [-7.004, -0.943, 14.191], [-5.017, -3.278, 14.266], [-8.98, -1.961, 15.096], [-2.499, -0.803, 15.578], [-6.552, 3.935, 15.315], [-7.972, -5.361, 16.453], [-5.703, 0.458, 16.584], [-2.905, 1.426, 16.64], [-3.84, 6.35, 16.614], [-6.943, -2.5, 16.742], [-8.738, -0.108, 16.799], [-4.73, 3.452, 16.882], [-2.024, 3.953, 16.957], [-2.467, 8.993, 16.846], [-7.883, 2.626, 16.876], [-4.173, -2.114, 16.869], [-6.994, 5.752, 16.919], [-6.568, -4.19, 19.117], [-4.524, 1.607, 19.049], [-2.511, 7.397, 19.129], [-9.506, 3.432, 19.088], [-5.596, -1.305, 19.121], [-3.555, 4.661, 19.209], [-2.533, -0.732, 18.917], [-8.538, -1.839, 19.265], [-6.509, 3.936, 19.203], [-1.49, 2.147, 19.024], [-7.435, 1.016, 19.127], [-5.513, 6.794, 19.184], [-1.186, 0.397, 21.257], [-7.074, -0.527, 21.478], [-5.117, 5.127, 21.633], [-4.225, 8.039, 21.425], [-8.204, -3.875, 21.353], [-6.127, 2.168, 21.533], [-5.146, -3.048, 21.632], [-3.224, 2.669, 21.434], [-9.213, 1.641, 21.512], [-4.251, -0.148, 21.306], [-2.336, 5.853, 21.536], [-8.143, 4.465, 21.51]]}}, {"contact_face": "(111)", "contact_strains_percent": [3.2, 3.2], "area_angstrom2": 97.6, "formula": "Ge103La20Pd52", "electron_barrier_eV": 0.58, "hole_barrier_eV": 0.07, "interface_energy_J_per_m2": -0.2, "rough_electron_barriers_at_the_semiconductors_upper_and_lower_faces_from_the_field_in_its_middle_eV": [0.52, 0.65], "depth_of_the_deepest_atom_whose_bonding_differs_from_the_bulks_angstrom": 4.1, "k_mesh": [4, 4, 1], "largest_force_eV_per_angstrom": 0.078, "relaxation_settled": true, "thickest_mixed_layer_angstrom": 4.6, "contact_atoms": 72, "contact_atoms_over_3.6_angstrom_from_the_semiconductors": 23, "structure_from_the_learned_potential": {"lattice_angstrom": [[-2.007, 10.427, 0.0], [-8.027, -6.951, 0.0], [-2.174, 4.308, 37.95]], "species": ["Pd", "Pd", "Pd", "Pd", "Pd", "Pd", "La", "Pd", "La", "La", "Pd", "Pd", "Pd", "Ge", "Ge", "Ge", "La", "La", "La", "Pd", "Pd", "Ge", "Pd", "Ge", "Pd", "Pd", "Pd", "Pd", "Pd", "Ge", "Ge", "Ge", "Ge", "Ge", "Ge", "Ge", "Ge", "Ge", "Ge", "Ge", "Ge", "Ge", "Ge", "Ge", "Ge", "Ge", "Ge", "Ge", "Ge", "Ge", "Ge", "Ge", "Ge", "Ge", "Ge", "Ge", "Ge", "Ge", "Ge", "Ge", "Ge", "Ge", "Ge", "Ge", "Ge", "Ge", "Ge", "Ge", "Ge", "Ge", "Ge", "Ge", "Ge", "Ge", "Ge", "Ge", "Ge", "Ge", "Ge", "Ge", "Ge", "Ge", "Ge", "Ge", "Ge", "Ge", "Ge", "Ge", "Ge", "Ge", "Ge", "Ge", "Ge", "Ge", "Ge", "Ge", "Ge", "Ge", "Ge", "Ge", "Ge", "Ge", "Ge", "Ge", "Ge", "Ge", "Ge", "Ge", "Ge", "Ge", "Ge", "Ge", "Ge", "Ge", "Ge", "Ge", "La", "Ge", "La", "Pd", "Pd", "Ge", "Pd", "Ge", "Ge", "Pd", "Ge", "Pd", "Ge", "Pd", "Ge", "La", "La", "Pd", "La", "Ge", "Ge", "Ge", "Ge", "Pd", "Pd", "La", "La", "Pd", "Pd", "La", "Pd", "Pd", "Pd", "Pd", "Pd", "Pd", "Pd", "Pd", "La", "La", "La", "Pd", "Pd", "Pd", "Pd", "Pd", "Pd", "Pd", "Pd", "Pd", "La", "La", "La", "Pd", "Pd", "Pd", "Pd", "Pd", "Pd"], "cartesian_positions_angstrom": [[-1.276, 3.502, -15.484], [-4.937, 6.843, -14.418], [-4.776, -1.554, -14.42], [-2.082, -1.016, -14.438], [-6.075, 3.439, -14.306], [-8.812, 3.085, -14.176], [-5.812, -4.434, -14.11], [-7.028, 0.866, -14.17], [-1.944, 7.094, -13.979], [-3.727, 1.464, -14.04], [-7.75, -1.972, -13.823], [-0.571, 1.902, -13.462], [-2.285, 4.021, -13.053], [-4.625, 4.914, -12.933], [-6.0, -0.724, -12.502], [-0.684, -0.393, -12.558], [-0.187, 3.817, -10.996], [-6.969, 2.58, -11.497], [-3.071, -2.316, -11.624], [-2.838, 6.051, -11.202], [-8.122, -0.216, -11.341], [-3.348, 2.98, -10.997], [-7.161, -6.0, -11.176], [-5.311, -4.367, -10.857], [-1.838, 0.704, -10.605], [-4.531, 0.75, -11.104], [-5.509, -1.7, -10.245], [-2.044, 8.627, -10.63], [-5.143, 4.809, -10.475], [-3.867, 6.888, -8.867], [-8.033, 0.002, -8.849], [-2.137, 3.39, -8.61], [-3.962, -0.011, -8.764], [-7.986, -6.923, -8.822], [-6.016, 3.488, -8.536], [-5.955, -3.529, -8.481], [-8.062, -2.314, -7.812], [-1.962, 8.103, -7.838], [-4.024, 4.677, -7.752], [-3.88, -2.344, -7.845], [-5.996, 1.11, -7.849], [-8.044, 4.568, -7.738], [-1.972, 1.094, -7.793], [-8.027, -2.317, -5.325], [-2.007, 8.11, -5.325], [-6.02, 1.158, -5.325], [-8.027, 4.634, -5.325], [-2.007, 1.158, -5.325], [-4.013, 4.634, -5.325], [-4.013, -2.317, -5.325], [-6.02, -1.158, -4.506], [-8.027, 2.317, -4.506], [-4.013, 2.317, -4.506], [-6.02, 5.793, -4.506], [-8.027, -4.634, -4.506], [-2.007, 5.793, -4.506], [-2.007, -1.158, -4.506], [-6.02, -1.158, -2.048], [-8.027, 2.317, -2.048], [-4.013, 2.317, -2.048], [-6.02, 5.793, -2.048], [-8.027, -4.634, -2.048], [-2.007, 5.793, -2.048], [-2.007, -1.158, -2.048], [-4.013, 0.0, -1.229], [-6.02, 3.476, -1.229], [-2.007, 3.476, -1.229], [-4.013, 6.951, -1.229], [-6.02, -3.476, -1.229], [-8.027, 0.0, -1.229], [-2.007, 10.427, -1.229], [-4.013, 0.0, 1.229], [-6.02, 3.476, 1.229], [-2.007, 3.476, 1.229], [-4.013, 6.951, 1.229], [-6.02, -3.476, 1.229], [-8.027, 0.0, 1.229], [0.0, 0.0, 1.229], [-2.007, 1.158, 2.048], [-4.013, 4.634, 2.048], [-8.027, -2.317, 2.048], [-2.007, 8.11, 2.048], [-4.013, -2.317, 2.048], [-6.02, 1.158, 2.048], [-8.027, 4.634, 2.048], [-2.007, 1.158, 4.506], [-4.013, 4.634, 4.506], [-8.027, -2.317, 4.506], [-2.007, 8.11, 4.506], [-4.013, -2.317, 4.506], [-6.02, 1.158, 4.506], [-8.027, 4.634, 4.506], [-8.027, -4.634, 5.325], [-2.007, 5.793, 5.325], [-6.02, -1.158, 5.325], [-8.027, 2.317, 5.325], [-2.007, -1.158, 5.325], [-4.013, 2.317, 5.325], [-6.02, 5.793, 5.325], [-5.983, 5.762, 7.758], [-6.049, -1.173, 7.779], [-2.041, 5.908, 7.778], [-1.994, -1.218, 7.785], [-8.007, 2.383, 7.777], [-4.046, 2.342, 7.816], [-8.032, -4.648, 7.87], [-4.016, -0.078, 8.572], [-2.046, 3.614, 8.631], [-8.016, 0.078, 8.654], [-5.942, -3.503, 8.662], [-2.027, 10.372, 8.708], [-6.017, 3.511, 8.752], [-4.072, 6.928, 8.779], [-7.878, 1.283, 10.917], [-4.442, -0.777, 10.952], [-2.846, 4.501, 10.971], [-2.463, 1.466, 11.005], [-4.84, -3.279, 11.022], [-7.696, -2.264, 11.106], [-9.812, 2.861, 11.075], [-4.525, 6.387, 11.174], [-5.279, 3.349, 11.22], [-1.85, 6.902, 11.539], [-7.537, -5.28, 11.803], [-3.73, 8.667, 11.891], [-5.785, 0.923, 12.173], [-5.781, 5.161, 13.013], [-5.896, -4.053, 13.23], [-7.928, -0.09, 13.34], [-1.126, -0.045, 13.664], [-1.042, 2.547, 13.701], [-8.174, 3.035, 13.773], [-4.076, -1.583, 13.928], [-3.426, 1.725, 13.859], [-2.645, 5.363, 13.98], [-7.425, -2.457, 14.426], [-5.746, 1.001, 14.679], [-4.998, 3.434, 14.66], [-2.918, 8.684, 15.581], [-7.4, -4.902, 15.549], [-6.656, 2.694, 16.461], [-6.3, 5.674, 16.446], [-2.144, 1.121, 16.539], [-1.073, 4.204, 16.462], [-6.066, -2.429, 16.513], [-8.117, 0.03, 16.617], [-3.126, 6.385, 16.657], [-3.15, -1.971, 16.731], [-9.322, 3.119, 16.889], [-4.981, 0.044, 16.757], [-3.747, 3.704, 16.698], [-6.432, -0.779, 19.027], [-0.587, 0.632, 19.057], [-4.456, 5.164, 18.883], [-3.335, 8.078, 19.094], [-5.275, 2.201, 18.959], [-7.442, -3.666, 18.866], [-1.404, 5.646, 18.905], [-3.402, -0.154, 19.013], [-7.452, 4.44, 18.834], [-8.228, 1.637, 18.942], [-2.357, 2.907, 18.981], [-4.559, -3.052, 18.877], [-1.228, 7.287, 21.144], [-3.684, 1.725, 21.29], [-5.909, -4.315, 21.352], [-4.65, -1.373, 21.454], [-8.847, 3.327, 21.368], [-2.746, 4.7, 21.426], [-5.227, 6.517, 21.089], [-6.612, 1.009, 21.258], [-0.79, 2.323, 21.431], [-1.817, -0.281, 21.325], [-5.845, 3.89, 21.242], [-7.682, -1.949, 21.338]]}, "structure_relaxed_in_r2scan": {"lattice_angstrom": [[-2.007, 10.427, 0.0], [-8.027, -6.951, 0.0], [-2.135, 4.288, 37.963]], "species": ["Pd", "Pd", "Pd", "Pd", "Pd", "Pd", "La", "Pd", "La", "La", "Pd", "Pd", "Pd", "Ge", "Ge", "Ge", "La", "La", "La", "Pd", "Pd", "Ge", "Pd", "Ge", "Pd", "Pd", "Pd", "Pd", "Pd", "Ge", "Ge", "Ge", "Ge", "Ge", "Ge", "Ge", "Ge", "Ge", "Ge", "Ge", "Ge", "Ge", "Ge", "Ge", "Ge", "Ge", "Ge", "Ge", "Ge", "Ge", "Ge", "Ge", "Ge", "Ge", "Ge", "Ge", "Ge", "Ge", "Ge", "Ge", "Ge", "Ge", "Ge", "Ge", "Ge", "Ge", "Ge", "Ge", "Ge", "Ge", "Ge", "Ge", "Ge", "Ge", "Ge", "Ge", "Ge", "Ge", "Ge", "Ge", "Ge", "Ge", "Ge", "Ge", "Ge", "Ge", "Ge", "Ge", "Ge", "Ge", "Ge", "Ge", "Ge", "Ge", "Ge", "Ge", "Ge", "Ge", "Ge", "Ge", "Ge", "Ge", "Ge", "Ge", "Ge", "Ge", "Ge", "Ge", "Ge", "Ge", "Ge", "Ge", "Ge", "Ge", "Ge", "Ge", "La", "Ge", "La", "Pd", "Pd", "Ge", "Pd", "Ge", "Ge", "Pd", "Ge", "Pd", "Ge", "Pd", "Ge", "La", "La", "Pd", "La", "Ge", "Ge", "Ge", "Ge", "Pd", "Pd", "La", "La", "Pd", "Pd", "La", "Pd", "Pd", "Pd", "Pd", "Pd", "Pd", "Pd", "Pd", "La", "La", "La", "Pd", "Pd", "Pd", "Pd", "Pd", "Pd", "Pd", "Pd", "Pd", "La", "La", "La", "Pd", "Pd", "Pd", "Pd", "Pd", "Pd"], "cartesian_positions_angstrom": [[-1.285, 3.598, -15.516], [-4.934, 6.889, -14.438], [-4.804, -1.545, -14.421], [-2.131, -0.981, -14.43], [-6.072, 3.388, -14.321], [-8.795, 3.114, -14.199], [-5.736, -4.441, -14.06], [-7.087, 0.835, -14.201], [-1.982, 7.098, -14.0], [-3.765, 1.471, -14.032], [-7.754, -1.966, -13.786], [-0.512, 1.934, -13.57], [-2.268, 4.004, -13.062], [-4.607, 4.924, -13.026], [-5.995, -0.695, -12.496], [-0.691, -0.355, -12.618], [-0.161, 3.825, -10.991], [-7.018, 2.566, -11.502], [-3.078, -2.3, -11.594], [-2.864, 6.0, -11.126], [-8.158, -0.193, -11.369], [-3.345, 2.996, -10.996], [-7.23, -6.001, -11.164], [-5.353, -4.388, -10.849], [-1.882, 0.635, -10.614], [-4.56, 0.77, -11.098], [-5.536, -1.715, -10.26], [-2.081, 8.647, -10.689], [-5.217, 4.753, -10.587], [-3.846, 6.871, -8.857], [-8.048, -0.016, -8.852], [-2.15, 3.403, -8.606], [-3.966, -0.015, -8.77], [-8.0, -6.918, -8.806], [-6.002, 3.512, -8.55], [-5.939, -3.552, -8.476], [-8.052, -2.325, -7.823], [-1.964, 8.102, -7.83], [-4.023, 4.672, -7.73], [-3.86, -2.35, -7.847], [-5.997, 1.113, -7.868], [-8.036, 4.55, -7.73], [-1.972, 1.103, -7.79], [-8.027, -2.317, -5.325], [-2.007, 8.11, -5.325], [-6.02, 1.158, -5.325], [-8.027, 4.634, -5.325], [-2.007, 1.158, -5.325], [-4.013, 4.634, -5.325], [-4.013, -2.317, -5.325], [-6.02, -1.158, -4.506], [-8.027, 2.317, -4.506], [-4.013, 2.317, -4.506], [-6.02, 5.793, -4.506], [-8.027, -4.634, -4.506], [-2.007, 5.793, -4.506], [-2.007, -1.158, -4.506], [-6.02, -1.158, -2.048], [-8.027, 2.317, -2.048], [-4.013, 2.317, -2.048], [-6.02, 5.793, -2.048], [-8.027, -4.634, -2.048], [-2.007, 5.793, -2.048], [-2.007, -1.158, -2.048], [-4.013, 0.0, -1.229], [-6.02, 3.476, -1.229], [-2.007, 3.476, -1.229], [-4.013, 6.951, -1.229], [-6.02, -3.476, -1.229], [-8.027, 0.0, -1.229], [-2.007, 10.427, -1.229], [-4.013, 0.0, 1.229], [-6.02, 3.476, 1.229], [-2.007, 3.476, 1.229], [-4.013, 6.951, 1.229], [-6.02, -3.476, 1.229], [-8.027, 0.0, 1.229], [0.0, 0.0, 1.229], [-2.007, 1.158, 2.048], [-4.013, 4.634, 2.048], [-8.027, -2.317, 2.048], [-2.007, 8.11, 2.048], [-4.013, -2.317, 2.048], [-6.02, 1.158, 2.048], [-8.027, 4.634, 2.048], [-2.007, 1.158, 4.506], [-4.013, 4.634, 4.506], [-8.027, -2.317, 4.506], [-2.007, 8.11, 4.506], [-4.013, -2.317, 4.506], [-6.02, 1.158, 4.506], [-8.027, 4.634, 4.506], [-8.027, -4.634, 5.325], [-2.007, 5.793, 5.325], [-6.02, -1.158, 5.325], [-8.027, 2.317, 5.325], [-2.007, -1.158, 5.325], [-4.013, 2.317, 5.325], [-6.02, 5.793, 5.325], [-5.98, 5.766, 7.748], [-6.056, -1.171, 7.779], [-2.054, 5.917, 7.785], [-2.001, -1.214, 7.786], [-8.024, 2.4, 7.776], [-4.067, 2.348, 7.823], [-8.045, -4.651, 7.884], [-4.02, -0.076, 8.568], [-2.051, 3.622, 8.633], [-8.026, 0.086, 8.649], [-5.946, -3.509, 8.634], [-2.041, 10.372, 8.726], [-6.037, 3.517, 8.764], [-4.083, 6.93, 8.759], [-7.846, 1.27, 10.913], [-4.4, -0.806, 10.946], [-2.878, 4.489, 11.013], [-2.444, 1.486, 10.979], [-4.82, -3.324, 10.961], [-7.715, -2.3, 11.086], [-9.831, 2.827, 11.102], [-4.474, 6.398, 11.162], [-5.33, 3.271, 11.198], [-1.826, 6.912, 11.594], [-7.429, -5.297, 11.674], [-3.8, 8.698, 11.866], [-5.758, 0.878, 12.173], [-5.783, 5.143, 12.937], [-5.857, -4.049, 13.221], [-7.902, -0.106, 13.35], [-1.131, -0.071, 13.694], [-0.977, 2.549, 13.589], [-8.177, 3.028, 13.761], [-4.112, -1.581, 13.918], [-3.357, 1.812, 13.917], [-2.627, 5.328, 13.985], [-7.461, -2.489, 14.424], [-5.713, 1.05, 14.663], [-5.029, 3.459, 14.692], [-2.955, 8.629, 15.585], [-7.385, -4.882, 15.543], [-6.675, 2.703, 16.502], [-6.283, 5.703, 16.444], [-2.101, 1.121, 16.518], [-1.072, 4.165, 16.51], [-6.067, -2.388, 16.542], [-8.126, 0.029, 16.595], [-3.146, 6.365, 16.651], [-3.178, -1.913, 16.728], [-9.372, 3.082, 16.837], [-5.01, 0.113, 16.781], [-3.761, 3.693, 16.725], [-6.466, -0.744, 19.035], [-0.51, 0.608, 19.05], [-4.438, 5.154, 18.911], [-3.333, 8.06, 19.059], [-5.256, 2.22, 18.976], [-7.425, -3.654, 18.852], [-1.429, 5.635, 18.904], [-3.389, -0.133, 19.0], [-7.429, 4.444, 18.848], [-8.248, 1.672, 18.936], [-2.329, 2.851, 18.995], [-4.538, -3.039, 18.884], [-1.244, 7.281, 21.128], [-3.667, 1.738, 21.306], [-5.878, -4.303, 21.322], [-4.684, -1.356, 21.45], [-8.834, 3.322, 21.38], [-2.729, 4.702, 21.44], [-5.187, 6.544, 21.104], [-6.632, 1.035, 21.27], [-0.764, 2.313, 21.423], [-1.826, -0.279, 21.27], [-5.811, 3.909, 21.27], [-7.69, -1.939, 21.337]]}}], "notes_on_the_results": {"notes": ["at hole barriers under 0.02 eV the Fermi level is inside r²SCAN's own valence band, whose holes may hold the barrier up", "in all of its cells the two crystals have mixed, so the interface isn't abrupt: the barrier there is that of the mixed layer found, and not of the contact's own crystal and face, and the interface energy includes the heat of that reaction, as far as this thin cell and short search let it go", "the search could add or remove atoms at the chemical potentials given, as if from a reservoir, and the interface energy includes what that gained; had the two crystals been their only source, with pure elements left over, the same cells would give 0.10 J/m², or less if those elements reacted in turn"]}, "run_times": ["structure search with the learned potential PET-MAD, 3 runs (175 to 186 atoms): 823 to 1,202 s each on 16 vCPUs (AMD EPYC).", "r²SCAN relaxation in our DFT code, 2 runs (175 to 186 atoms): 157 to 582 s each on 60 vCPUs (AMD EPYC, Intel Xeon).", "r²SCAN single point in our DFT code (186 atoms): 1,048 s on 60 vCPUs (AMD EPYC).", "r²SCAN single point in our DFT code (175 atoms): 277 s on 60 vCPUs (Intel Xeon)."]}